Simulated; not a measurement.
{"formula": "CaF2", "space_group": "Fm-3m", "property": "relaxed structure and ground state", "method": {"name": "LAK", "program": "VASP 6.6.1", "in_general": "The crystal is relaxed with density functional theory in VASP, a plane-wave PAW code, using LAK, a meta-GGA functional, with spin. DFT starts from a learned potential's guess (PET-MAD or PET-OMat) where that lies near the starting structure, and from the starting structure too where the guess goes far. A few collinear magnetic orders are tried wherever a moment survives, and the relaxation keeps the starting symmetry unless such an order lowers it. All this is at 0 K, for perfectly ordered crystals, without zero-point energy, spin–orbit coupling, a Hubbard U or long-range dispersion forces. VASP gives the energies, forces and stresses, and our own optimiser moves the atoms and the cell, with the stress corrected for the finite cutoff."}, "structure": {"cell": {"a": 5.446}, "sites": [["Ca", "4a", 0, 0, 0], ["F", "8c", 0.25, 0.25, 0.25]], "relaxed_in": "LAK", "starting_structure": "a measured one from the Crystallography Open Database", "before_relaxation": {"space_group": "Fm-3m", "cell": {"a": 5.463}, "sites": [["Ca", "4a", 0, 0, 0], ["F", "8c", 0.25, 0.25, 0.25]]}}, "values": {"volume_Å3_per_atom": 13.46, "density_g_per_cm3": 3.21, "formation_energy_eV_per_atom": -4.348, "band_gap_eV": 7.76, "least_direct_gap_eV": 8.03, "magnetic_order": "none"}, "measured": ["Measured at 298 K: a = 5.463 Å (Schreyer et al., Journal of Applied Crystallography, 2014; COD 2300449). The relaxed volume is 0.9% smaller."], "notes_on_the_results": {"notes": ["Relaxed CaF₂: space group Fm-3m, 3 atoms in the primitive cell, 13.46 Å³ per atom, 3.21 g/cm³", "Neighbours: Ca has 8 F at 2.36 Å [CaF₈ cube]. F has 4 Ca at 2.36 Å. The shortest Ca–Ca distance is 3.85 Å.", "Formation energy: −4.348 eV per atom, from fcc Ca (space group Fm-3m) and F₂ molecules.", "Magnetism: no moments survive from a start with parallel spins.", "Band gap (LAK): 7.76 eV, indirect, from X to Γ. The least direct gap is 8.03 eV, at Γ."]}, "run_times": {"this_calculation": ["VASP, LAK single point, 2 runs (3 atoms): 16 s (5×5×5 k-mesh, spin-polarised, light settings) and 16 s (8×8×8 k-mesh) on 4 vCPUs (AMD EPYC).", "The learned potential PET-OMat, finite-difference Hessian to precondition DFT's relaxation (3 atoms): 9 s on 4 vCPUs (AMD EPYC).", "VASP, LAK relaxation (3 atoms, 5×5×5 k-mesh, 3 steps): 39 s on 4 vCPUs (AMD EPYC).", "VASP, LAK single point with band energies (3 atoms, 6×6×6 k-mesh, bands at 80 k-points): 46 s on 4 vCPUs (AMD EPYC).", "Together these used 8.4 vCPU-minutes."]}}